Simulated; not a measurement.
{"formula": "VW2Mo2", "space_group": "C2/m", "property": "relaxed structure and formation energy", "method": {"name": "r²SCAN", "program": "dft", "known_error": "On alloys and other crystals with few anions or none in our tests, it missed measured formation enthalpies by 0.05 eV per atom and volumes by 1.5% on average. Its competing phases and elements may have used any of our builds. Put on one zero, their energies agreed within 0.13 meV per atom in nine of ten, but about one magnetic run in fifty ended in another state."}, "notes": ["A learned potential took the relaxation's first steps, and DFT finished it. No distortion of lower symmetry was looked for, except any that an order of spins or orbitals brings, so the crystal may be unstable against one.", "The values with spin–orbit coupling rest on a further run, with no atom moved. All the others leave it out.", "The hull is built from a list of measured and predicted phases of these elements, in the same method. Most of those were relaxed by a learned potential and then loosely by DFT, which in a few left the potential's cell as it was.", "In our tests the cohesive energies of 22 transition metals missed by 0.4 eV per atom on average, and a compound carries its elements' errors in proportion.", "The states at the Fermi level are averaged over about 0.1 eV.", "The formation energy is relative to bcc V, bcc W and bcc Mo."], "structure": {"cell": {"a": 12.871, "b": 4.41, "c": 2.718, "beta": 98.17}, "sites": [["V", "2a", 0, 0, 0], ["W", "4i", 0.1981, 0, 0.7943], ["Mo", "4i", 0.4016, 0, 0.6021]], "relaxed_in": "r²SCAN", "before_relaxation": {"source": "a calculated one from the Alexandria database", "space_group": "C2/m", "cell": {"a": 12.928, "b": 4.435, "c": 2.733, "beta": 98.15}, "sites": [["V", "2a", 0, 0, 0], ["W", "4i", 0.198, 0, 0.7942], ["Mo", "4i", 0.4016, 0, 0.6023]]}}, "values": {"formation_energy_eV_per_atom": -0.075, "energy_above_hull_meV_per_atom": 19, "cohesive_energy_eV_per_atom": 6.45, "band_gap_eV": 0.0, "states_at_fermi_level_per_eV_per_atom": 0.43, "unenhanced_sommerfeld_coefficient_mJ_per_K2_per_mol_of_atoms": 1.02, "density_g_per_cm3": 13.28, "volume_Å3_per_atom": 15.27, "magnetic_order": "none", "formation_energy_with_spin_orbit_eV_per_atom": -0.067, "band_gap_with_spin_orbit_eV": 0.0, "states_at_fermi_level_with_spin_orbit_per_eV_per_atom": 0.43, "dimensions_of_bonding": 3, "is_polar": false, "nearest_neighbours_Å": {"Mo–Mo": 2.67, "V–W": 2.69}, "neighbours": {"V": "4 W (2 at 2.69 and 2 at 3.10 Å), 8 Mo (4 at 2.69 and 4 at 3.12 Å) and 2 V at 2.72 Å", "W": "2 V at 2.69 and 3.10 Å, 6 Mo (3 at 2.70 to 2.74 and 3 at 3.13 to 3.17 Å) and 6 W (2 at 2.72, 2 at 2.73 and 2 at 3.13 Å)", "Mo": "4 Mo (1 at 2.67, 2 at 2.72 and 1 at 3.09 Å), 4 V (2 at 2.69 and 2 at 3.12 Å) and 6 W (3 at 2.70 to 2.74 and 3 at 3.13 to 3.17 Å)"}, "lowest_mixture_of_other_formulas": [{"formula": "V2W3Mo4", "space_group": "P-3m1", "share_of_atoms": 0.807, "formation_energy_eV_per_atom": -0.103, "structure_is_by_analogy": true}, {"formula": "VW7", "space_group": "P4/mmm", "share_of_atoms": 0.11, "formation_energy_eV_per_atom": -0.056, "structure_is_from": "OQMD"}, {"formula": "VW5Mo6", "space_group": "Immm", "share_of_atoms": 0.083, "formation_energy_eV_per_atom": -0.048, "structure_is_from": "Alexandria"}], "energy_above_that_mixture_meV_per_atom": 19}, "notes_on_the_results": {"notes": ["Another structure of this formula, one built by analogy with a form of TiW₂Mo₂, in space group R-3m, lies 18 meV per atom below the crystal. That structure has a formation energy of −0.093 eV per atom and 15.3 Å³ per atom, and is listed with 5 atoms in its primitive cell. On its own mesh of k-points, that structure's gap is zero in r²SCAN.", "The relaxed crystal is itself among the listed phases, one from Alexandria.", "No lower state came from starting with parallel or opposed spins."]}, "run_times": {"relaxation_and_ground_state": ["The learned potential PET-OMat, first guess at the structure, which DFT may not use (5 atoms): 8 s on 4 vCPUs (Intel Xeon).", "r²SCAN single point, 8 runs (5 atoms): from 7 s (440 k-points, light settings) to 16 s (1,152 k-points) on 4 vCPUs (AMD EPYC), summing to 90 s.", "r²SCAN single point, 4 runs (10 atoms, spin-polarised, light settings): from 10 s (243 k-points) to 15 s (240 k-points) on 16 vCPUs (AMD EPYC), summing to 49 s.", "r²SCAN relaxation, 2 runs (5 atoms, 6 steps): 11 s (528 k-points) and 14 s (1,152 k-points) on 16 vCPUs (AMD EPYC).", "r²SCAN single point with band energies (5 atoms, 594 k-points, bands at 796 k-points): 9 s on 16 vCPUs (AMD EPYC).", "r²SCAN single point with density of states (5 atoms, 297 k-points, 2,376-point k-mesh for the density of states): 9 s on 16 vCPUs (AMD EPYC).", "r²SCAN+SOC single point with density of states (5 atoms, 297 k-points, 2,376-point k-mesh for the density of states): 21 s on 16 vCPUs (AMD EPYC).", "Together these used 37 vCPU-minutes."]}}